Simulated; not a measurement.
{"material": "amorphous P₀.₇Ga₀.₃O₁.₈₉N₀.₂₁ on 4H-SiC", "family": "amorphous insulators on GaN and silicon carbide", "design": {"channel": "4H-SiC", "host": "P", "guest": "Ga", "share": 0.3, "nitrogen": 0.1}, "what": "one cell of amorphous P₀.₇Ga₀.₃O₁.₈₉N₀.₂₁", "formula": "Ga11N7O71P26", "method": "Quenched from the melt with the learned potential PET-MAD, which also gave the vibrations, and relaxed with its cell in r²SCAN (our DFT code). The gap with vibrations is from one snapshot, so its difference from the gap at rest is noisy. A gap is at Γ. It passes over one filled level for every 20 anions, and up to as many empty ones that are spread over fewer than ten atoms. The optical permittivity is from r²SCAN in VASP.", "check_against_measurements": {"summary": "Barriers for holes were compared with 18 photoemission values from three groups, mostly of simple oxides on GaN. A change of insulator within one group's values was 0.63 eV off, against 1.03 eV for predicting no change, but among the metal oxides alone it was hardly better than predicting no change. Barriers for electrons failed the same check (1.6 eV off, no better than no change), and oxynitrides, the interface's own dipole and the other properties are unchecked.", "properties": {"barrier for holes": {"bar": "missed, with an error in a change of 0.63 eV, where 0.5 was allowed and predicting no change gives 1.03", "least_change_taken_as_resolved": "0.65 eV"}}, "failed": {"barrier for electrons": "an error in a change of 1.63 eV, against a bar of 0.50 and 1.60 for predicting no change"}}, "known_limit": "Against 12 measured cases on GaN and SiC, ten of this method's conduction edges were within about 0.8 eV, as often high as low. MgO's was about 3 eV too low, and that of an oxide of Al and Ti 1.5 eV too high. So a change in the barrier for electrons between insulators was no better than predicting none.", "caveats": ["By our own rule, a cell is partly crystallised if its cations' strongest Bragg peak is over half a perfect crystal's. Glassy ones have 0.15 to 0.4 of it, and some lie between.", "The hybrid's gaps of these glasses can miss those of real films by about 2 eV either way. Silica's is 9.9 eV against a measured 8.9 (Afanas'ev and Stesmans, 2000), and MgO's barriers on GaN are 2.3 eV for holes and 0.1 for electrons, against a measured 1.2 and 2.8 (Supardan and colleagues, 2019)."], "quench_ps": 15.0, "partly_crystallised": false, "density_g_cm3": 2.606, "optical_permittivity_zz": 2.29, "gap_ev": {"r2scan": 4.086, "hse06": 5.236, "dielectric_dependent_pbe0": 7.903, "dielectric_dependent_pbe0_with_vibrations": 7.74}, "cations": {"Ga": {"anions_around": 4.364, "median_bond_angstrom": 1.876}, "P": {"anions_around": 4.0, "median_bond_angstrom": 1.549}}, "largest_force_left_ev_angstrom": 0.027, "structure_from_learned_potential": {"lattice_angstrom": [[12.19, 0.0, 0.0], [0.0, 12.19, 0.0], [0.0, 0.0, 12.19]], "sites_fractional": [["N", 0.637, 0.1838, 0.6011], ["P", 0.0115, 0.231, 0.9679], ["P", 0.3621, 0.1411, 0.4218], ["O", 0.785, 0.0318, 0.1256], ["O", 0.6262, 0.1356, 0.2133], ["N", 0.5143, 0.0137, 0.6568], ["O", 0.5238, 0.1739, 0.983], ["P", 0.9287, 0.696, 0.8907], ["O", 0.0816, 0.583, 0.6415], ["O", 0.4381, 0.1446, 0.3012], ["O", 0.8336, 0.0317, 0.9115], ["O", 0.9076, 0.9638, 0.3931], ["O", 0.6955, 0.6249, 0.3554], ["O", 0.8637, 0.5361, 0.4457], ["O", 0.5048, 0.1966, 0.7714], ["P", 0.3174, 0.7021, 0.4946], ["O", 0.0438, 0.9623, 0.9582], ["O", 0.898, 0.6471, 0.78], ["O", 0.8934, 0.4224, 0.6799], ["O", 0.0137, 0.7235, 0.3695], ["P", 0.5463, 0.0791, 0.2947], ["Ga", 0.8953, 0.8106, 0.4207], ["P", 0.2482, 0.3319, 0.1901], ["O", 0.7964, 0.7272, 0.5025], ["P", 0.7639, 0.612, 0.4655], ["O", 0.8374, 0.196, 0.6773], ["Ga", 0.1177, 0.1723, 0.3165], ["Ga", 0.977, 0.5222, 0.7362], ["P", 0.2964, 0.5176, 0.0541], ["O", 0.1756, 0.897, 0.102], ["O", 0.3994, 0.8052, 0.2675], ["O", 0.8772, 0.8081, 0.9048], ["O", 0.2895, 0.2452, 0.0974], ["O", 0.8078, 0.1089, 0.4947], ["O", 0.9303, 0.332, 0.0124], ["Ga", 0.7935, 0.9153, 0.8312], ["O", 0.6772, 0.0823, 0.7834], ["O", 0.9791, 0.9228, 0.1631], ["O", 0.2432, 0.1615, 0.3923], ["P", 0.5811, 0.597, 0.8429], ["O", 0.9021, 0.6219, 0.9878], ["Ga", 0.8141, 0.1632, 0.8255], ["N", 0.227, 0.0709, 0.9972], ["O", 0.4138, 0.212, 0.5028], ["Ga", 0.9186, 0.0127, 0.0416], ["N", 0.4288, 0.0246, 0.8607], ["N", 0.2061, 0.6011, 0.0031], ["O", 0.8078, 0.7876, 0.2916], ["P", 0.5887, 0.1227, 0.7024], ["P", 0.1302, 0.7508, 0.3433], ["Ga", 0.7678, 0.5726, 0.0329], ["Ga", 0.1904, 0.8912, 0.7548], ["O", 0.0608, 0.7049, 0.892], ["O", 0.3837, 0.7863, 0.5473], ["O", 0.1267, 0.0561, 0.222], ["P", 0.141, 0.5965, 0.8976], ["O", 0.0002, 0.1528, 0.4109], ["P", 0.563, 0.7861, 0.8176], ["P", 0.9638, 0.927, 0.6403], ["O", 0.2724, 0.6151, 0.5856], ["O", 0.1718, 0.7683, 0.672], ["O", 0.698, 0.5477, 0.5511], ["O", 0.686, 0.5819, 0.9076], ["N", 0.1339, 0.2676, 0.9576], ["O", 0.596, 0.0616, 0.4067], ["P", 0.4239, 0.9694, 0.7475], ["Ga", 0.5025, 0.9763, 0.5029], ["O", 0.979, 0.0384, 0.573], ["O", 0.0663, 0.5025, 0.8598], ["O", 0.7463, 0.6421, 0.1594], ["O", 0.5197, 0.9644, 0.2405], ["O", 0.6498, 0.8665, 0.8503], ["P", 0.0971, 0.9402, 0.1953], ["O", 0.9776, 0.8351, 0.5593], ["Ga", 0.3399, 0.6661, 0.2558], ["O", 0.8482, 0.9267, 0.6909], ["P", 0.7615, 0.203, 0.578], ["O", 0.984, 0.1484, 0.0598], ["O", 0.2026, 0.7568, 0.4499], ["O", 0.7588, 0.4273, 0.0595], ["O", 0.4608, 0.8393, 0.7658], ["O", 0.133, 0.2906, 0.2286], ["O", 0.2229, 0.6139, 0.7912], ["O", 0.3358, 0.2159, 0.8973], ["O", 0.3331, 0.3485, 0.2722], ["P", 0.1659, 0.9618, 0.9831], ["O", 0.9629, 0.2006, 0.8571], ["O", 0.1857, 0.6799, 0.2594], ["P", 0.7138, 0.7134, 0.2568], ["O", 0.3656, 0.4553, 0.979], ["P", 0.7587, 0.1361, 0.1882], ["O", 0.0502, 0.9392, 0.7292], ["O", 0.1321, 0.8743, 0.3017], ["O", 0.3663, 0.5838, 0.1396], ["O", 0.6107, 0.6906, 0.7451], ["O", 0.2149, 0.4398, 0.1261], ["P", 0.4534, 0.1507, 0.8896], ["P", 0.2396, 0.1983, 0.9861], ["P", 0.1831, 0.6459, 0.6729], ["P", 0.9234, 0.068, 0.4583], ["O", 0.5423, 0.8544, 0.4163], ["Ga", 0.8146, 0.44, 0.5595], ["O", 0.3591, 0.6283, 0.4036], ["N", 0.6011, 0.768, 0.2309], ["O", 0.3115, 0.9555, 0.693], ["O", 0.7796, 0.3058, 0.5088], ["O", 0.2203, 0.882, 0.9008], ["O", 0.7594, 0.2344, 0.1011], ["O", 0.8219, 0.1662, 0.2849], ["P", 0.5178, 0.8415, 0.2934], ["O", 0.5214, 0.7038, 0.9085], ["O", 0.5155, 0.5077, 0.8024], ["P", 0.801, 0.3196, 0.0161], ["O", 0.3698, 0.015, 0.4451], ["O", 0.7586, 0.2843, 0.905]]}, "structure_after_r2scan": {"lattice_angstrom": [[11.752, -0.106, 0.02], [-0.106, 12.583, -0.121], [0.02, -0.121, 12.097]], "sites_fractional": [["N", 0.6352, 0.184, 0.6007], ["P", 0.0137, 0.2267, 0.9696], ["P", 0.3607, 0.133, 0.4297], ["O", 0.7819, 0.0423, 0.1278], ["O", 0.6327, 0.1434, 0.2316], ["N", 0.5112, 0.0085, 0.6538], ["O", 0.537, 0.1693, 0.9847], ["P", 0.9303, 0.6928, 0.8874], ["O", 0.0992, 0.5819, 0.6327], ["O", 0.4367, 0.1352, 0.3079], ["O", 0.8338, 0.0262, 0.9124], ["O", 0.8949, 0.9593, 0.3975], ["O", 0.6765, 0.63, 0.3494], ["O", 0.8503, 0.5368, 0.4316], ["O", 0.5068, 0.1884, 0.7721], ["P", 0.329, 0.7251, 0.4941], ["O", 0.0456, 0.9644, 0.9626], ["O", 0.9073, 0.6515, 0.7705], ["O", 0.887, 0.4354, 0.6678], ["O", 0.0121, 0.7272, 0.3729], ["P", 0.5503, 0.075, 0.3022], ["Ga", 0.8864, 0.8086, 0.4221], ["P", 0.2557, 0.3309, 0.1944], ["O", 0.7865, 0.7209, 0.5012], ["P", 0.7496, 0.6109, 0.4578], ["O", 0.8427, 0.2021, 0.676], ["Ga", 0.1176, 0.1738, 0.3177], ["Ga", 0.9821, 0.5278, 0.7231], ["P", 0.306, 0.5121, 0.0584], ["O", 0.18, 0.9015, 0.1074], ["O", 0.3956, 0.818, 0.2478], ["O", 0.88, 0.8018, 0.9052], ["O", 0.3009, 0.2456, 0.1027], ["O", 0.8052, 0.1133, 0.4917], ["O", 0.9321, 0.3262, 0.009], ["Ga", 0.7932, 0.9078, 0.8385], ["O", 0.6806, 0.0751, 0.7754], ["O", 0.9759, 0.929, 0.1681], ["O", 0.243, 0.1692, 0.4007], ["P", 0.5624, 0.6014, 0.8359], ["O", 0.8937, 0.616, 0.9767], ["Ga", 0.8153, 0.1537, 0.8221], ["N", 0.2332, 0.0725, 0.0075], ["O", 0.4195, 0.1941, 0.5159], ["Ga", 0.9181, 0.0164, 0.045], ["N", 0.4333, 0.0231, 0.8642], ["N", 0.2129, 0.5889, 0.0037], ["O", 0.8076, 0.7793, 0.2872], ["P", 0.5888, 0.1166, 0.697], ["P", 0.131, 0.7589, 0.3455], ["Ga", 0.7565, 0.5644, 0.0255], ["Ga", 0.1826, 0.8912, 0.7635], ["O", 0.0673, 0.6993, 0.8999], ["O", 0.394, 0.8142, 0.5458], ["O", 0.1335, 0.0558, 0.2293], ["P", 0.148, 0.594, 0.8962], ["O", 0.0074, 0.1376, 0.4191], ["P", 0.5544, 0.7873, 0.8231], ["P", 0.9536, 0.9211, 0.6426], ["O", 0.2958, 0.6422, 0.5896], ["O", 0.1658, 0.7692, 0.6809], ["O", 0.6809, 0.5459, 0.5413], ["O", 0.6654, 0.576, 0.9041], ["N", 0.1408, 0.2638, 0.9622], ["O", 0.5925, 0.0491, 0.4148], ["P", 0.4217, 0.9688, 0.7497], ["Ga", 0.4854, 0.9546, 0.5022], ["O", 0.9682, 0.0309, 0.5806], ["O", 0.0713, 0.505, 0.849], ["O", 0.744, 0.6316, 0.1563], ["O", 0.532, 0.9678, 0.2316], ["O", 0.6436, 0.8636, 0.8653], ["P", 0.0981, 0.9443, 0.2011], ["O", 0.973, 0.8341, 0.5585], ["Ga", 0.3461, 0.6784, 0.2497], ["O", 0.8332, 0.9144, 0.6918], ["P", 0.7635, 0.2067, 0.5768], ["O", 0.9849, 0.1498, 0.0632], ["O", 0.2071, 0.768, 0.4535], ["O", 0.7548, 0.4228, 0.0457], ["O", 0.4532, 0.8416, 0.7682], ["O", 0.1358, 0.2883, 0.2307], ["O", 0.2352, 0.6215, 0.7922], ["O", 0.3437, 0.2109, 0.9013], ["O", 0.3421, 0.3508, 0.2782], ["P", 0.1715, 0.9648, 0.99], ["O", 0.9676, 0.1902, 0.8577], ["O", 0.1878, 0.6891, 0.2607], ["P", 0.7087, 0.7089, 0.2484], ["O", 0.3843, 0.4543, 0.9863], ["P", 0.7651, 0.1459, 0.191], ["O", 0.0393, 0.9343, 0.7356], ["O", 0.1314, 0.878, 0.306], ["O", 0.3728, 0.5809, 0.1472], ["O", 0.6058, 0.697, 0.7474], ["O", 0.2223, 0.4335, 0.128], ["P", 0.4618, 0.1458, 0.8919], ["P", 0.2468, 0.1956, 0.9926], ["P", 0.1941, 0.6537, 0.6741], ["P", 0.9198, 0.0609, 0.4626], ["O", 0.5443, 0.8519, 0.4001], ["Ga", 0.8029, 0.4432, 0.5473], ["O", 0.3765, 0.6571, 0.4016], ["N", 0.5998, 0.7689, 0.2107], ["O", 0.3033, 0.9578, 0.6979], ["O", 0.7791, 0.3056, 0.5068], ["O", 0.2264, 0.8857, 0.9072], ["O", 0.7556, 0.2406, 0.1052], ["O", 0.8426, 0.177, 0.28], ["P", 0.5209, 0.8471, 0.2762], ["O", 0.5036, 0.7044, 0.907], ["O", 0.4895, 0.523, 0.7829], ["P", 0.7974, 0.315, 0.0118], ["O", 0.3547, 0.0098, 0.4447], ["O", 0.7554, 0.2711, 0.9026]]}, "run_times": ["r²SCAN and HSE06 on the channel's crystal in our DFT code (8 atoms): 8 s on 16 vCPUs (Intel Xeon).", "melt, quench and vibrations of the glass with PET-MAD, 6 runs (115 atoms): 1,122 to 2,436 s each on 4 vCPUs (AMD EPYC, Intel Xeon).", "r²SCAN relaxation of the glass in our DFT code, 6 runs (115 atoms): 440 to 986 s each on 16 vCPUs (Intel Xeon).", "levels of the glass in our DFT code, once with HSE06 and twice with dielectric-dependent PBE0, 6 runs (115 atoms): 444 to 763 s each on 16 vCPUs (Intel Xeon).", "melt and quench of the insulator on the channel with PET-MAD, 10 runs (285 atoms): 775 to 1,311 s each on 16 vCPUs (AMD EPYC, Intel Xeon).", "r²SCAN relaxation of the stack in our DFT code, 10 runs (381 atoms): 299 to 1,140 s each on 16 vCPUs (Intel Xeon)."]}